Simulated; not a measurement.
{"formula": "K2MgS2", "space_group": "Ibam", "property": "spin–orbit splittings at the band edges", "method": {"name": "r²SCAN with spin–orbit coupling", "program": "dft", "known_error": "In our tests on 11 semiconductors with no atom heavier than tellurium, r²SCAN's split-off energies were typically 5% under the measured ones (in Carrier and Wei, arXiv:cond-mat/0403409), while its gaps are usually too narrow, and its spin splittings have had only one test against measurement (Sakano et al., arXiv:1205.3005)."}, "notes": ["The bands, and so the gap, were made self-consistent with spin–orbit coupling, with no atom moved.", "The crystal has an inversion, which with time reversal keeps every level twofold, so no band's spins are split.", "Coordinates of k are in the reciprocal axes of the conventional cell.", "The remaining notes are on the crystal's structure and ground state.", "The gap in r²SCAN+rVV10 is typically 20 to 30% too narrow, by our tests."], "values": {"r²SCAN_gap_without_the_coupling_eV": 3.55, "r²SCAN_gap_with_the_coupling_eV": 3.55, "valence_top_at": "zone-boundary point k = (0, 1, 0)", "conduction_bottom_at": "Γ", "valence_spin_splitting_meV": 0, "valence_spin_splitting_coefficient_α_eV_Å": 0, "conduction_spin_splitting_meV": 0, "conduction_spin_splitting_coefficient_α_eV_Å": 0}, "structure": {"cell": {"a": 6.902, "b": 12.542, "c": 6.259}, "sites": [["K", "8j", 0.1518, 0.3519, 0], ["Mg", "4a", 0, 0, 0.25], ["S", "8j", 0.1974, 0.1037, 0]], "relaxed_in": "r²SCAN+rVV10", "starting_structure": "a calculated one, made by putting other elements into a structure from the Materials Project or the Crystallography Open Database and relaxing it with the learned potential PET-OMat"}, "ground_state": {"method": "r²SCAN+rVV10", "program": "dft", "energy_above_hull_meV_per_atom": 0, "magnetic_order": "none"}, "notes_on_the_results": {"notes": ["Without the coupling, neither edge is a threefold level that lies clear of the other bands, so no split-off energy is given."]}, "run_times": {"this_property": ["r²SCAN single point, 2 runs (10 atoms): 6 s (32 k-points) and 15 s (147 k-points) on 4 vCPUs (Intel Xeon).", "r²SCAN single point with band energies, 2 runs (10 atoms, 32 k-points): 7 s (bands at 8 k-points) and 11 s (bands at 61 k-points) on 4 vCPUs (Intel Xeon).", "r²SCAN+SOC single point with band energies (10 atoms, 32 k-points, with a search for the band edges over many further k-points): 9 s on 16 vCPUs (AMD EPYC).", "Together these used 5.0 vCPU-minutes."]}}